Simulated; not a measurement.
{"material": "amorphous Hf₀.₈In₀.₂O₁.₉ on GaN", "family": "amorphous insulators on GaN and silicon carbide", "design": {"channel": "GaN", "host": "Hf", "guest": "In", "share": 0.2, "nitrogen": 0}, "what": "one cell of amorphous Hf₀.₈In₀.₂O₁.₉", "formula": "Hf32In8O76", "method": "Quenched from the melt with the learned potential PET-MAD, which also gave the vibrations, and relaxed with its cell in r²SCAN (our DFT code). The gap with vibrations is from one snapshot, so its difference from the gap at rest is noisy. A gap is at Γ. It passes over one filled level for every 20 anions, and up to as many empty ones that are spread over fewer than ten atoms. The optical permittivity is from r²SCAN in VASP.", "check_against_measurements": {"summary": "Barriers for holes were compared with 18 photoemission values from three groups, mostly of simple oxides on GaN. A change of insulator within one group's values was 0.63 eV off, against 1.03 eV for predicting no change, but among the metal oxides alone it was hardly better than predicting no change. Barriers for electrons failed the same check (1.6 eV off, no better than no change), and oxynitrides, the interface's own dipole and the other properties are unchecked.", "properties": {"barrier for holes": {"bar": "missed, with an error in a change of 0.63 eV, where 0.5 was allowed and predicting no change gives 1.03", "least_change_taken_as_resolved": "0.65 eV"}}, "failed": {"barrier for electrons": "an error in a change of 1.63 eV, against a bar of 0.50 and 1.60 for predicting no change"}}, "known_limit": "Against 12 measured cases on GaN and SiC, ten of this method's conduction edges were within about 0.8 eV, as often high as low. MgO's was about 3 eV too low, and that of an oxide of Al and Ti 1.5 eV too high. So a change in the barrier for electrons between insulators was no better than predicting none.", "caveats": ["By our own rule, a cell is partly crystallised if its cations' strongest Bragg peak is over half a perfect crystal's. Glassy ones have 0.15 to 0.4 of it, and some lie between.", "The hybrid's gaps of these glasses can miss those of real films by about 2 eV either way. Silica's is 9.9 eV against a measured 8.9 (Afanas'ev and Stesmans, 2000), and MgO's barriers on GaN are 2.3 eV for holes and 0.1 for electrons, against a measured 1.2 and 2.8 (Supardan and colleagues, 2019)."], "quench_ps": 13.8, "partly_crystallised": false, "density_g_cm3": 8.619, "optical_permittivity_zz": 4.107, "gap_ev": {"r2scan": 3.584, "hse06": 4.619, "dielectric_dependent_pbe0": 5.304, "dielectric_dependent_pbe0_with_vibrations": 4.898}, "cations": {"Hf": {"anions_around": 6.625, "median_bond_angstrom": 2.118}, "In": {"anions_around": 5.625, "median_bond_angstrom": 2.185}}, "largest_force_left_ev_angstrom": 0.047, "structure_from_learned_potential": {"lattice_angstrom": [[11.544, 0.0, 0.0], [0.0, 11.544, 0.0], [0.0, 0.0, 11.544]], "sites_fractional": [["O", 0.114, 0.0036, 0.2195], ["O", 0.3047, 0.5864, 0.0777], ["O", 0.8044, 0.0107, 0.0256], ["O", 0.2878, 0.676, 0.5695], ["O", 0.4833, 0.2854, 0.1869], ["O", 0.6939, 0.9128, 0.2587], ["O", 0.0032, 0.3492, 0.2771], ["In", 0.1732, 0.3015, 0.2827], ["O", 0.0589, 0.5626, 0.2204], ["O", 0.1729, 0.8751, 0.8387], ["O", 0.1308, 0.5838, 0.8838], ["O", 0.0765, 0.7164, 0.0629], ["O", 0.0729, 0.477, 0.6916], ["O", 0.4768, 0.0565, 0.2876], ["Hf", 0.1366, 0.5475, 0.0651], ["O", 0.0452, 0.404, 0.9879], ["Hf", 0.2291, 0.559, 0.7079], ["Hf", 0.0394, 0.75, 0.8758], ["O", 0.5683, 0.4976, 0.2457], ["O", 0.4611, 0.008, 0.9261], ["O", 0.2753, 0.0391, 0.4474], ["In", 0.1118, 0.0759, 0.8064], ["In", 0.099, 0.3257, 0.5954], ["Hf", 0.3971, 0.0428, 0.6053], ["Hf", 0.6396, 0.1905, 0.5017], ["O", 0.7925, 0.4641, 0.2956], ["Hf", 0.6664, 0.3497, 0.2619], ["O", 0.7238, 0.3085, 0.1043], ["O", 0.8266, 0.0192, 0.6825], ["Hf", 0.2744, 0.9691, 0.2752], ["Hf", 0.9849, 0.474, 0.8435], ["Hf", 0.5326, 0.8391, 0.8378], ["O", 0.8699, 0.6623, 0.2985], ["O", 0.7288, 0.8029, 0.9212], ["O", 0.3327, 0.2296, 0.98], ["O", 0.7424, 0.2834, 0.6002], ["Hf", 0.0261, 0.7448, 0.2457], ["O", 0.3444, 0.5871, 0.3035], ["O", 0.5699, 0.1793, 0.0066], ["O", 0.9966, 0.1908, 0.0688], ["In", 0.2977, 0.9246, 0.9604], ["O", 0.0885, 0.6522, 0.4167], ["Hf", 0.6951, 0.6212, 0.2824], ["O", 0.327, 0.3684, 0.3392], ["O", 0.2691, 0.3774, 0.6464], ["Hf", 0.7299, 0.627, 0.8697], ["O", 0.7596, 0.5824, 0.7079], ["O", 0.9132, 0.8715, 0.1846], ["O", 0.8018, 0.8219, 0.5409], ["Hf", 0.8099, 0.4521, 0.5946], ["Hf", 0.9306, 0.217, 0.3664], ["Hf", 0.153, 0.254, 0.0106], ["Hf", 0.8468, 0.9552, 0.3476], ["O", 0.3952, 0.1462, 0.747], ["O", 0.9693, 0.8419, 0.3945], ["O", 0.91, 0.6211, 0.8948], ["O", 0.9381, 0.0986, 0.8597], ["Hf", 0.5474, 0.9043, 0.3615], ["O", 0.5961, 0.1018, 0.6529], ["O", 0.6146, 0.7347, 0.3917], ["Hf", 0.2683, 0.7006, 0.3938], ["Hf", 0.2421, 0.8206, 0.682], ["O", 0.416, 0.7862, 0.9644], ["O", 0.0427, 0.1606, 0.6516], ["O", 0.9238, 0.8184, 0.7543], ["O", 0.4045, 0.8948, 0.7229], ["Hf", 0.5593, 0.129, 0.833], ["Hf", 0.6035, 0.359, 0.9717], ["O", 0.9062, 0.5918, 0.525], ["O", 0.9427, 0.3733, 0.4908], ["O", 0.7245, 0.4697, 0.9288], ["O", 0.6197, 0.7922, 0.6867], ["O", 0.3522, 0.9716, 0.1217], ["In", 0.8521, 0.1942, 0.7239], ["O", 0.8882, 0.3704, 0.7459], ["Hf", 0.9742, 0.7548, 0.5529], ["O", 0.1639, 0.2601, 0.8373], ["In", 0.8204, 0.1889, 0.0138], ["O", 0.3147, 0.6898, 0.7898], ["O", 0.556, 0.6546, 0.8596], ["In", 0.7496, 0.8481, 0.0986], ["O", 0.1152, 0.2177, 0.4392], ["O", 0.5154, 0.9335, 0.5271], ["O", 0.6818, 0.5151, 0.4969], ["O", 0.2221, 0.3833, 0.1238], ["O", 0.8958, 0.0909, 0.2441], ["Hf", 0.8395, 0.9419, 0.8491], ["O", 0.5613, 0.3035, 0.3933], ["O", 0.4848, 0.4729, 0.0259], ["Hf", 0.4013, 0.6112, 0.9303], ["O", 0.3305, 0.4769, 0.8352], ["Hf", 0.6848, 0.9437, 0.6192], ["O", 0.6877, 0.6843, 0.1282], ["O", 0.653, 0.9719, 0.8123], ["O", 0.5145, 0.3128, 0.8271], ["O", 0.7619, 0.2389, 0.3687], ["O", 0.2233, 0.0208, 0.6652], ["Hf", 0.3961, 0.4659, 0.1929], ["Hf", 0.9545, 0.5157, 0.3586], ["Hf", 0.3374, 0.3049, 0.7969], ["Hf", 0.414, 0.2177, 0.348], ["O", 0.2846, 0.1614, 0.2265], ["Hf", 0.4266, 0.1341, 0.09], ["O", 0.9457, 0.0651, 0.4592], ["O", 0.1014, 0.7021, 0.6977], ["O", 0.1169, 0.871, 0.5548], ["O", 0.385, 0.8385, 0.3518], ["O", 0.9757, 0.8923, 0.9594], ["O", 0.1586, 0.0622, 0.985], ["In", 0.6791, 0.6797, 0.5607], ["Hf", 0.1119, 0.0481, 0.5222], ["O", 0.4521, 0.1776, 0.5124], ["O", 0.1874, 0.8067, 0.2775], ["Hf", 0.9989, 0.0127, 0.0959], ["O", 0.7018, 0.0259, 0.4533], ["O", 0.7249, 0.2134, 0.8601]]}, "structure_after_r2scan": {"lattice_angstrom": [[11.039, -0.043, -0.058], [-0.043, 11.46, 0.038], [-0.058, 0.038, 11.951]], "sites_fractional": [["O", 0.133, 0.9316, 0.1569], ["O", 0.2865, 0.5891, 0.0762], ["O", 0.8171, 0.0588, 0.0409], ["O", 0.2747, 0.6723, 0.5842], ["O", 0.5024, 0.2267, 0.1903], ["O", 0.689, 0.9144, 0.2767], ["O", 0.9828, 0.3469, 0.2794], ["In", 0.1449, 0.2671, 0.2436], ["O", 0.0505, 0.5737, 0.2033], ["O", 0.1595, 0.8938, 0.8282], ["O", 0.1006, 0.5766, 0.8755], ["O", 0.0955, 0.7315, 0.0454], ["O", 0.0461, 0.4733, 0.6879], ["O", 0.4652, 0.0231, 0.3168], ["Hf", 0.1122, 0.5449, 0.0497], ["O", 0.9967, 0.3841, 0.9635], ["Hf", 0.2071, 0.5623, 0.7183], ["Hf", 0.0221, 0.7627, 0.8758], ["O", 0.555, 0.4717, 0.2395], ["O", 0.4842, 0.0206, 0.9338], ["O", 0.2397, 0.0404, 0.3944], ["In", 0.1506, 0.0816, 0.7955], ["In", 0.1196, 0.3344, 0.5854], ["Hf", 0.4305, 0.0425, 0.6299], ["Hf", 0.6436, 0.1785, 0.4895], ["O", 0.7717, 0.4478, 0.3233], ["Hf", 0.6573, 0.3214, 0.2486], ["O", 0.735, 0.3374, 0.0905], ["O", 0.858, 0.0144, 0.7069], ["Hf", 0.2909, 0.9412, 0.2673], ["Hf", 0.932, 0.4901, 0.8352], ["Hf", 0.5215, 0.8577, 0.8648], ["O", 0.8563, 0.6549, 0.2694], ["O", 0.7032, 0.8404, 0.9542], ["O", 0.343, 0.2715, 0.9673], ["O", 0.7964, 0.2589, 0.5483], ["Hf", 0.0254, 0.7556, 0.2205], ["O", 0.342, 0.5767, 0.3096], ["O", 0.5699, 0.2127, 0.9907], ["O", 0.0369, 0.1942, 0.0954], ["In", 0.2383, 0.8976, 0.0069], ["O", 0.0847, 0.6274, 0.4259], ["Hf", 0.6766, 0.6061, 0.2881], ["O", 0.3116, 0.3461, 0.2981], ["O", 0.2805, 0.4045, 0.6453], ["Hf", 0.7387, 0.6772, 0.8479], ["O", 0.8241, 0.5901, 0.7172], ["O", 0.8941, 0.8766, 0.1796], ["O", 0.8199, 0.8179, 0.5553], ["Hf", 0.8243, 0.4488, 0.595], ["Hf", 0.9213, 0.2323, 0.4029], ["Hf", 0.1571, 0.2583, 0.9779], ["Hf", 0.8526, 0.9615, 0.3525], ["O", 0.4069, 0.1555, 0.7557], ["O", 0.9686, 0.8321, 0.3785], ["O", 0.8986, 0.64, 0.9356], ["O", 0.9857, 0.1324, 0.8743], ["Hf", 0.554, 0.8912, 0.3922], ["O", 0.6147, 0.1146, 0.6493], ["O", 0.6185, 0.7144, 0.4095], ["Hf", 0.2676, 0.6839, 0.4087], ["Hf", 0.239, 0.8245, 0.6854], ["O", 0.3882, 0.797, 0.9688], ["O", 0.0641, 0.1664, 0.6436], ["O", 0.8656, 0.8159, 0.807], ["O", 0.4074, 0.8915, 0.7359], ["Hf", 0.5799, 0.145, 0.8378], ["Hf", 0.6113, 0.3914, 0.964], ["O", 0.8694, 0.5971, 0.4951], ["O", 0.9637, 0.3925, 0.4858], ["O", 0.7371, 0.4955, 0.8991], ["O", 0.6494, 0.7732, 0.7109], ["O", 0.3763, 0.9605, 0.1208], ["In", 0.8865, 0.1899, 0.7161], ["O", 0.8537, 0.3611, 0.7431], ["Hf", 0.985, 0.7405, 0.5321], ["O", 0.18, 0.2713, 0.8117], ["In", 0.8632, 0.2401, 0.0016], ["O", 0.288, 0.698, 0.8013], ["O", 0.5543, 0.6723, 0.8811], ["In", 0.7151, 0.8405, 0.1233], ["O", 0.115, 0.2228, 0.4347], ["O", 0.5327, 0.9131, 0.5572], ["O", 0.6587, 0.4916, 0.5645], ["O", 0.1954, 0.3875, 0.1006], ["O", 0.9476, 0.0835, 0.2683], ["Hf", 0.8329, 0.9814, 0.8814], ["O", 0.5531, 0.2886, 0.3891], ["O", 0.4814, 0.4844, 0.0276], ["Hf", 0.3912, 0.622, 0.9368], ["O", 0.3242, 0.4894, 0.8399], ["Hf", 0.712, 0.9344, 0.638], ["O", 0.6275, 0.6887, 0.1561], ["O", 0.6514, 0.9759, 0.8007], ["O", 0.5423, 0.3335, 0.8147], ["O", 0.7534, 0.1964, 0.3381], ["O", 0.2441, 0.0196, 0.6437], ["Hf", 0.3756, 0.4694, 0.1879], ["Hf", 0.9482, 0.515, 0.3441], ["Hf", 0.3572, 0.3256, 0.791], ["Hf", 0.4014, 0.1927, 0.3348], ["O", 0.2793, 0.1418, 0.1999], ["Hf", 0.4145, 0.1311, 0.0588], ["O", 0.9392, 0.063, 0.4748], ["O", 0.0718, 0.7166, 0.6987], ["O", 0.1218, 0.8675, 0.5449], ["O", 0.3859, 0.8202, 0.3774], ["O", 0.98, 0.9139, 0.9661], ["O", 0.2219, 0.0827, 0.9688], ["In", 0.6884, 0.6689, 0.5697], ["Hf", 0.1182, 0.0481, 0.5123], ["O", 0.4403, 0.1486, 0.5015], ["O", 0.1892, 0.7832, 0.2899], ["Hf", 0.9849, 0.0222, 0.1098], ["O", 0.7051, 0.0094, 0.466], ["O", 0.761, 0.1748, 0.8573]]}, "run_times": ["r²SCAN and HSE06 on the channel's crystal in our DFT code (4 atoms): 11 s on 16 vCPUs (Intel Xeon).", "melt, quench and vibrations of the glass with PET-MAD, 6 runs (116 atoms): 917 to 993 s each on 4 vCPUs (Intel Xeon).", "r²SCAN relaxation of the glass in our DFT code, 6 runs (116 atoms): 308 to 1,742 s each on 16 vCPUs (AMD EPYC, Intel Xeon).", "levels of the glass in our DFT code, once with HSE06 and twice with dielectric-dependent PBE0, 6 runs (116 atoms): 641 to 808 s each on 16 vCPUs (AMD EPYC).", "melt and quench of the insulator on the channel with PET-MAD, 10 runs (293 atoms): 1,202 to 4,118 s each on 16 vCPUs (AMD EPYC).", "r²SCAN relaxation of the stack in our DFT code, 10 runs (383 atoms): 450 to 1,464 s each on 16 vCPUs (AMD EPYC, Intel Xeon)."]}